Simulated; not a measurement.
{"formula": "Sr2RhCuAl4", "space_group": "Amm2", "property": "relaxed structure and formation energy", "method": {"name": "r²SCAN", "program": "dft", "known_error": "On alloys and other crystals with few anions or none in our tests, it missed measured formation enthalpies by 0.05 eV per atom and volumes by 1.5% on average. Its competing phases and elements may have used any of our builds. Put on one zero, their energies agreed within 0.13 meV per atom in nine of ten, but about one magnetic run in fifty ended in another state."}, "notes": ["A learned potential took the relaxation's first steps, and DFT finished it. No distortion of lower symmetry was looked for, except any that an order of spins or orbitals brings, so the crystal may be unstable against one.", "The hull is built from a list of measured and predicted phases of these elements, in the same method. Most of those were relaxed by a learned potential and then loosely by DFT, which in a few left the potential's cell as it was.", "In our tests the cohesive energies of 22 transition metals missed by 0.4 eV per atom on average, and a compound carries its elements' errors in proportion.", "The states at the Fermi level are averaged over about 0.1 eV.", "A label such as Sr1 counts that element's sites, in the structure's order.", "The formation energy is relative to fcc Sr (ferromagnetic in r²SCAN, unlike the real metal; the moments lower that metal by about 8 meV per Sr atom), fcc Rh, fcc Cu and fcc Al.", "Our list of phases has no other structure of this formula, so none was compared."], "values": {"formation_energy_eV_per_atom": -0.513, "energy_above_hull_meV_per_atom": 7, "cohesive_energy_eV_per_atom": 3.92, "band_gap_eV": 0.0, "states_at_fermi_level_per_eV_per_atom": 0.42, "unenhanced_sommerfeld_coefficient_mJ_per_K2_per_mol_of_atoms": 1.0, "density_g_per_cm3": 4.29, "volume_Å3_per_atom": 21.78, "magnetic_order": "none", "dimensions_of_bonding": 3, "is_polar": true, "nearest_neighbours_Å": {"Cu–Al": 2.5, "Rh–Al": 2.53, "Sr–Rh": 3.05, "Sr–Cu": 3.11}, "neighbours": {"Sr1": "3 Rh (1 at 3.05 and 2 at 3.39 Å), 10 Al (2 at 3.39, 4 at 3.46 and 4 at 3.62 Å) and 2 Sr at 3.79 Å", "Sr2": "3 Cu (1 at 3.11 and 2 at 3.35 Å), 10 Al (2 at 3.41, 4 at 3.47 and 4 at 3.60 Å) and 2 Sr at 3.79 Å", "Rh": "6 Al (4 at 2.53 and 2 at 2.54 Å) and 3 Sr (1 at 3.05 and 2 at 3.39 Å)", "Cu": "6 Al (2 at 2.50 and 4 at 2.54 Å) and 3 Sr (1 at 3.11 and 2 at 3.35 Å)", "Al1": "1 Cu at 2.50 Å, 2 Rh at 2.53 Å, 3 Al (1 at 2.74 and 2 at 2.75 Å) and 5 Sr (1 at 3.39, 2 at 3.47 and 2 at 3.62 Å)", "Al2": "2 Cu at 2.54 Å, 1 Rh at 2.54 Å, 3 Al (1 at 2.72 and 2 at 2.75 Å) and 5 Sr (1 at 3.41, 2 at 3.46 and 2 at 3.60 Å)"}, "lowest_mixture_of_other_formulas": [{"formula": "SrCuAl2", "space_group": "Cmcm", "share_of_atoms": 0.5, "formation_energy_eV_per_atom": -0.327, "structure_is_by_analogy": true}, {"formula": "RhAl", "space_group": "Pm-3m", "share_of_atoms": 0.25, "formation_energy_eV_per_atom": -1.167, "structure_is_from": "the Materials Project"}, {"formula": "Sr8Al7", "space_group": "P2_13", "share_of_atoms": 0.156, "formation_energy_eV_per_atom": -0.244, "structure_is_from": "the Materials Project"}, {"formula": "Sr4Al5", "space_group": "P6_3/mmc", "share_of_atoms": 0.094, "formation_energy_eV_per_atom": -0.282, "structure_is_by_analogy": true}], "energy_above_that_mixture_meV_per_atom": 7}, "structure": {"cell": {"a": 7.293, "b": 4.172, "c": 11.452}, "sites": [["Sr", "2a", 0, 0, 0], ["Sr", "2b", 0.5, 0, 0.0909], ["Rh", "2a", 0, 0, 0.2664], ["Cu", "2b", 0.5, 0, 0.8194], ["Al", "4c", 0.188, 0, 0.7291], ["Al", "4c", 0.3134, 0, 0.3639]], "relaxed_in": "r²SCAN", "before_relaxation": {"source": "a calculated one from the Open Quantum Materials Database", "space_group": "Amm2", "cell": {"a": 7.355, "b": 4.17, "c": 11.334}, "sites": [["Sr", "2a", 0, 0, 0], ["Sr", "2b", 0.5, 0, 0.0946], ["Rh", "2a", 0, 0, 0.2695], ["Cu", "2b", 0.5, 0, 0.8215], ["Al", "4c", 0.1889, 0, 0.7265], ["Al", "4c", 0.3123, 0, 0.3709]]}}, "notes_on_the_results": {"notes": ["No moments survive from a start with parallel spins."]}, "run_times": {"relaxation_and_ground_state": ["The learned potential PET-MAD, first guess at the structure, which DFT may not use (8 atoms): 14 s on 4 vCPUs (AMD EPYC).", "r²SCAN single point, 4 runs (8 atoms): from 12 s (225 k-points, light settings) to 23 s (540 k-points) on 4 vCPUs (AMD EPYC), summing to 71 s.", "r²SCAN relaxation, 2 runs (8 atoms): 11 s (240 k-points, 5 steps) and 16 s (540 k-points, 4 steps) on 16 vCPUs (AMD EPYC).", "r²SCAN single point with band energies (8 atoms, 300 k-points, bands at 244 k-points): 10 s on 16 vCPUs (AMD EPYC).", "Together these used 16 vCPU-minutes."]}}